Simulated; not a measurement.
{"formula": "HfV3O9", "space_group": "Cc", "property": "electronic permittivity and Born charges", "method": {"name": "HSE06 perturbation theory, with the ions held, on the structure from r²SCAN+U (U = 1 eV on V), in its magnetic order", "program": "dft", "known_error": "In our tests of HSE06 on 15 magnetic insulators, beside four in which it gave no value or didn't finish, the electronic permittivity was typically 6% from the measured one, and no crystal's mean error was much over 10%, except in two compounds of Eu, whose values were 20 and 51% too high."}, "notes": ["The indices and the reflectance, at normal incidence, hold well below the gap and above the vibrations, and the polarisability is by Clausius and Mossotti's relation. A single permittivity is a mean over directions, and the single index and the reflectance follow from the mean electronic permittivity. The principal indices are listed lowest first, and the birefringence is their spread.", "Tensors have x along a and y in the plane of a and b, and a Born tensor is that of the atom at its site's listed position, with a row for each direction of the field. An element's sites are numbered in the structure's order.", "The structure's stability wasn't tested in HSE06.", "The values leave out spin–orbit coupling.", "The remaining notes are on the crystal's structure and ground state.", "r²SCAN+U can choose the wrong magnetic order, or give one to a crystal that really has none.", "A U can give moments to a compound with one d electron that really has none, as it does the metal SrVO₃, and VO₂, whose ions really pair."], "caution": "Some of these results are doubtful; see the notes after them.", "values": {"electronic_permittivity": 3.86, "refractive_index": 1.97, "principal_refractive_indices": [1.931, 1.974, 1.991], "birefringence": 0.059, "reflectance_below_the_gap": 0.106, "electronic_polarisability_Å3_per_formula_unit": 25.5, "electronic_permittivity_tensor": [[3.73, 0, 0.03], [0, 3.89, 0], [0.03, 0, 3.96]], "born_charges_e": [{"site": "Hf", "mean": 7.25, "tensor": [[7.42, 0.48, -1.53], [-1.21, 7.22, -0.74], [2.11, 1.15, 7.11]]}, {"site": "V1", "mean": 4.01, "tensor": [[4.62, -0.08, 0], [0.64, 3.61, -1.26], [-1.15, -0.78, 3.8]]}, {"site": "V2", "mean": 5.01, "tensor": [[4.82, -0.19, 0.64], [0.71, 5.81, 0.14], [-0.47, -0.2, 4.39]]}, {"site": "V3", "mean": 4.58, "tensor": [[4.57, 0.98, 0.02], [-0.39, 4.66, 0.51], [-0.99, -0.43, 4.5]]}, {"site": "O1", "mean": -2.53, "tensor": [[-4.73, -1.3, 1.57], [-1.39, -1.5, 0.69], [0.69, 0.23, -1.35]]}, {"site": "O2", "mean": -2.61, "tensor": [[-0.99, -0.09, 0.11], [0.2, -2.83, -2.0], [0.27, -2.8, -4.01]]}, {"site": "O3", "mean": -2.53, "tensor": [[-2.1, 1.21, -1.26], [2.03, -2.8, 2.36], [-1.61, 1.52, -2.68]]}, {"site": "O4", "mean": -1.98, "tensor": [[-2.36, 1.88, 0.5], [1.9, -2.76, -0.58], [1.02, -1.06, -0.83]]}, {"site": "O5", "mean": -1.52, "tensor": [[-0.97, 0.28, -0.94], [0.26, -1.03, 0.68], [-0.8, 1.03, -2.58]]}, {"site": "O6", "mean": -2.42, "tensor": [[-2.73, -2.5, 0.73], [-2.58, -3.66, 0.71], [1.48, 1.67, -0.87]]}, {"site": "O7", "mean": -2.55, "tensor": [[-2.16, -1.43, -1.35], [-1.66, -2.94, -2.24], [-1.48, -1.69, -2.54]]}, {"site": "O8", "mean": -2.39, "tensor": [[-0.86, 0.12, 0.12], [-0.14, -2.5, 1.87], [0.36, 2.6, -3.83]]}, {"site": "O9", "mean": -2.31, "tensor": [[-4.54, 0.89, 1.39], [1.25, -1.29, -0.62], [0.57, -0.12, -1.09]]}]}, "structure": {"cell": {"a": 14.562, "b": 7.153, "c": 10.452, "beta": 126.57}, "sites": [["Hf", "4a", 0, 0.2433, 0], ["V", "4a", 0.1284, 0.4064, 0.8181], ["V", "4a", 0.2543, 0.0413, 0.7553], ["V", "4a", 0.3645, 0.3987, 0.6746], ["O", "4a", 0.0259, 0.3536, 0.8425], ["O", "4a", 0.091, 0.4554, 0.1606], ["O", "4a", 0.1451, 0.0828, 0.1007], ["O", "4a", 0.2005, 0.192, 0.8217], ["O", "4a", 0.2467, 0.4907, 0.5038], ["O", "4a", 0.3242, 0.1715, 0.6953], ["O", "4a", 0.3497, 0.1072, 0.4005], ["O", "4a", 0.4042, 0.4695, 0.3333], ["O", "4a", 0.4708, 0.3779, 0.6549]], "relaxed_in": "r²SCAN+U (U = 1 eV on V)", "starting_structure": "a calculated one from the Alexandria database"}, "ground_state": {"method": "r²SCAN+U", "program": "dft", "energy_above_hull_meV_per_atom": 51, "magnetic_order": "ferromagnetic", "kind_of_order_is_decided_in_this_method": false}, "notes_on_the_results": {"notes": ["Where the gap without exact exchange is narrow or closed, as it is here, HSE06's electronic permittivity can be far off.", "The remaining notes are on the crystal's structure and ground state.", "The magnetic order is undecided, since the lowest states are too close to rank with confidence."]}, "run_times": {"this_property": ["HSE06 single point (26 atoms, 24 k-points, spin-polarised): 15 min on 16 vCPUs (AMD EPYC).", "HSE06 DFPT permittivity and Born charges with their ground state (26 atoms, 24 k-points, spin-polarised): 2.8 h on 32 vCPUs (AMD EPYC).", "Together these used 93 vCPU-hours."]}}